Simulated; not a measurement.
{"formula": "RbBeH3", "space_group": "P2_1/c", "property": "electric field gradients and quadrupole couplings", "method": {"name": "r²SCAN", "program": "dft", "known_error": "In our tests on 74 crystals, 83 quadrupole couplings of various elements lay typically 10% from the measured ones, and within 25% four times in five, though small ones can be far off."}, "notes": ["The gradients are for atoms at rest. Vzz is the tensor's principal value of largest size. A coupling is the size of eQVzz/h, for the isotope's tabulated quadrupole moment Q (Stone, IAEA, INDC(NDS)-0833, 2021). A site's number counts its element's sites in the structure's order.", "Our tests had no ²H.", "The remaining notes are on the crystal's structure and ground state.", "The gap in r²SCAN is typically 20 to 30% too narrow, by our tests."], "values": {"sites": {"Rb": {"Vzz_1e21_V_per_m2": -2.52, "asymmetry": 0.08, "Vzz_axis": "at 18° to the line to its nearest atom, an H", "isotope": "87Rb", "quadrupole_coupling_size_MHz": 8.13, "highest_NQR_line_MHz": 4.07}, "Be": {"Vzz_1e21_V_per_m2": 0.67, "asymmetry": 0.5, "isotope": "9Be", "quadrupole_coupling_size_MHz": 0.857, "highest_NQR_line_MHz": 0.446}, "H1": {"Vzz_1e21_V_per_m2": 0.91, "asymmetry": 0.03, "isotope": "2H", "quadrupole_coupling_size_MHz": 0.063, "highest_NQR_line_MHz": 0.047}, "H2": {"Vzz_1e21_V_per_m2": 0.9, "asymmetry": 0.03, "isotope": "2H", "quadrupole_coupling_size_MHz": 0.062, "highest_NQR_line_MHz": 0.047}, "H3": {"Vzz_1e21_V_per_m2": -0.65, "asymmetry": 0.35, "isotope": "2H", "quadrupole_coupling_size_MHz": 0.045, "highest_NQR_line_MHz": 0.038}}}, "structure": {"cell": {"a": 6.123, "b": 5.041, "c": 11.044, "beta": 116.63}, "sites": [["Rb", "4e", 0.2248, 0.2436, 0.1805], ["Be", "4e", 0.3738, 0.6547, 0.9692], ["H", "4e", 0.2752, 0.7513, 0.5553], ["H", "4e", 0.2766, 0.7453, 0.3351], ["H", "4e", 0.3558, 0.1419, 0.4633]], "relaxed_in": "r²SCAN", "starting_structure": "a guess, made by putting other elements into another crystal's structure, and relaxing or resizing it with learned potentials"}, "ground_state": {"method": "r²SCAN", "program": "dft", "energy_above_hull_meV_per_atom": 0, "magnetic_order": "none"}, "notes_on_the_results": {"notes": ["Among the atoms of Rb, Vzz lies along 2 different directions."]}, "run_times": {"this_property": ["r²SCAN single point with electric field gradients (20 atoms, 120 k-points): 7 s on 16 vCPUs (Intel Xeon)."]}}